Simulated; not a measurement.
{"formula": "Mo3Sb7", "space_group": "Im-3m", "property": "the elastic constants, and the bulk, shear and Young's moduli, in HSE06", "method": {"name": "small strains in HSE06, starting from the crystal as relaxed in HSE06", "program": "dft", "run_in": "HSE06", "as_run": ["The DFT code strained the relaxed crystal in HSE06. Its stresses are corrected for a coarse k-mesh by runs of r²SCAN. r²SCAN has next to no gap there, so a second coarse mesh checks that correction."], "in_general": "The crystal is relaxed in HSE06, with D3 dispersion if its ground state is in HSE06+D3 or has layers, chains or molecules, and strained slightly along each independent direction, in its magnetic order. Each cell's atoms are relaxed on a coarse k-mesh, and r²SCAN's change of stress on a fine one corrects for that, except in magnetic, correlated or nearly gapless insulators. The moduli are Hill's means at 0 K. The DFT code relaxes the crystal and each strained cell's atoms, and gives the stresses. Our own scripts combine them and fit the constants.", "caveats": ["Those differ slightly, which adds to the error of any difference between the runs, and can by itself fail a check."]}, "caution": "Some of these results are doubtful; see the notes after them.", "values": {"bulk_modulus_in_HSE06_in_GPa": 133, "shear_modulus_in_HSE06_in_GPa": 58, "Young's_modulus_in_HSE06_in_GPa": 152}, "structure": {"cell": {"a": 9.544}, "sites": [["Mo", "12e", 0.342, 0, 0], ["Sb", "12d", 0.25, 0, 0.5], ["Sb", "16f", 0.1601, 0.1601, 0.1601]], "relaxed_in": "HSE06", "starting_structure": "a calculated one from the Alexandria database"}, "notes_on_the_results": {"notes": ["The DFT code strained the relaxed crystal in HSE06. Its stresses are corrected for a coarse k-mesh by runs of r²SCAN. r²SCAN has next to no gap there, so a second coarse mesh checks that correction.", "Elastic constants in GPa (atoms relaxed under strains of about 2%): C₁₁ = 182, C₁₂ = 108, C₄₄ = 78.5.", "A polycrystal, by Hill's mean: bulk modulus 133 GPa, shear modulus 58.2 GPa, Young's modulus 152 GPa, Poisson's ratio 0.31.", "A strain moves atoms by up to 0.14 Å, so a constant may depend on the strain's size.", "With 27 k-points on the coarse mesh in place of 8, the bulk and shear moduli are 133 and 57.7 GPa, and single strains' stiffnesses move by up to 3%.", "Held at HSE06's lattice and not its own, and with its atoms relaxed, r²SCAN gives a bulk modulus of 130 GPa and a shear modulus of 59.5 GPa."], "on_the_method": {"caveats": ["With 27 k-points on the coarse mesh in place of 8, the bulk and shear moduli are 133 and 57.7 GPa, and single strains' stiffnesses move by up to 3%."]}}, "run_times": {"this_calculation": ["r²SCAN relaxation in a fixed cell for the elastic constants, 3 runs (20 atoms, 7×7×7 k-mesh): from 62 s (5 steps) to 5.0 min (7 steps) on 16 vCPUs, summing to 8.6 min.", "HSE06 relaxation in a fixed cell for the elastic constants, 2 runs (20 atoms, 2×2×2 k-mesh): 4.3 min (6 steps) and 17 min (13 steps) on 16 vCPUs.", "r²SCAN single point for the elastic constants, 4 runs (20 atoms): from 6 s (2×2×2 k-mesh) to 8 s (3×3×3 k-mesh) on 4 vCPUs (AMD EPYC), summing to 28 s.", "r²SCAN single point for the elastic constants, 2 runs (20 atoms, 7×7×7 k-mesh): 17 to 36 s each on 16 vCPUs.", "HSE06 single point for the elastic constants, 2 runs (20 atoms, 3×3×3 k-mesh): 1.7 to 2.2 min each on 16 vCPUs (AMD EPYC).", "Together these used 9.4 vCPU-hours."]}}